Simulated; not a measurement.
{"formula": "Zr3RuB7", "space_group": "Cmcm", "property": "plasma frequency and Fermi velocity", "method": {"name": "r²SCAN", "program": "The DFT code and BoltzTraP2 26.3.1", "known_error": "In our tests on 28 metals, its plasma frequencies missed the measured ones by 13% in the median and were mostly too high, most of all in the magnets Fe and FeSn, at 1.7 and 2.6 times the measured."}, "notes": ["BoltzTraP2 interpolated the bands from 1150 irreducible k-points. The sums over the Fermi surface are at 300 K, without spin–orbit coupling. The plasma frequency is Drude's, unscreened. All electrons are taken to have one mean free path λ, which isn't calculated. Correlations that make electrons heavier are left out."], "structure": {"cell": {"a": 3.353, "b": 14.951, "c": 9.087}, "sites": [["Zr", "4c", 0, 0.2479, 0.25], ["Zr", "8f", 0, 0.1068, 0.5552], ["Ru", "4c", 0, 0.0502, 0.25], ["B", "4c", 0, 0.4423, 0.25], ["B", "8f", 0, 0.2734, 0.533], ["B", "8f", 0, 0.3665, 0.6507], ["B", "8f", 0, 0.4837, 0.5922]], "relaxed_in": "r²SCAN", "starting_structure": "a calculated one from the Alexandria database"}, "values": {"plasma_frequency_eV": 3.45, "rms_fermi_velocity_1e5_m_per_s": 3.85, "resistivity_times_mean_free_path_1e-16_ohm_m2": 17.1, "lowest_plasma_frequency_eV": 3.17, "highest_plasma_frequency_eV": 3.63, "resistivity_times_mean_free_path_along_best_axis_1e-16_ohm_m2": 15.4, "resistivity_times_mean_free_path_along_worst_axis_1e-16_ohm_m2": 21.1}, "ground_state": {"method": "r²SCAN", "program": "dft", "energy_above_hull_meV_per_atom": 72, "magnetic_order": "none"}, "notes_on_the_results": {"notes": ["The plasma frequency is 3.63 eV along a, 3.53 along c and 3.17 along b, with a root mean square of 3.45. On their own k-mesh, these sums have 0.32 states per eV and atom at the Fermi level.", "The resistivity times λ is 15.4 × 10⁻¹⁶ Ω m² along a, 15.7 along c and 21.1 along b, with a harmonic mean of 17.1."]}, "run_times": {"this_property": ["r²SCAN single point with band energies, 7 runs (22 atoms, 240 k-points): from 10 s (bands at 72 k-points) to 27 s (bands at 1,150 k-points) on 16 vCPUs, summing to 2.2 min.", "BoltzTraP2, band interpolation and Boltzmann transport, 4 runs (22 atoms, 6 bands): from 3 s (420 irreducible k-points) to 10 s (1,150 irreducible k-points) on 4 vCPUs (AMD EPYC), summing to 21 s.", "Together these used 36 vCPU-minutes."]}}